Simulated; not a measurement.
{"formula": "La2Rh3PdP4", "space_group": "P-4m2", "property": "magnetic moments under pressure", "method": {"name": "r²SCAN, from cells of slightly less and more volume with the shape and atoms relaxed, at 0 K", "program": "dft", "known_error": "In our tests of r²SCAN on three strongly magnetic metals, the net moment's fall with pressure was within 12% of the measured one in two of them, but three times too small in YFe₂, and in 29 crystals whose d ln m/d ln V was 1 or more, another meta-GGA found no magnetic order in half, and typically differed by a factor of two in the rest."}, "caution": "The crystal's structure or ground state is in some doubt; see the notes after the results.", "structure": {"cell": {"a": 4.252, "c": 9.529}, "sites": [["La", "2g", 0, 0.5, 0.2573], ["Rh", "1a", 0, 0, 0], ["Rh", "2g", 0, 0.5, 0.6074], ["Pd", "1b", 0.5, 0.5, 0], ["P", "1c", 0.5, 0.5, 0.5], ["P", "1d", 0, 0, 0.5], ["P", "2g", 0, 0.5, 0.8617]], "relaxed_in": "r²SCAN", "starting_structure": "a calculated one from the Alexandria database"}, "values": {"log_moment_slope_with_log_volume": null, "hydrostatic_bulk_modulus_GPa": 153}, "ground_state": {"method": "r²SCAN", "program": "dft", "energy_above_hull_meV_per_atom": 21, "magnetic_order": "ferromagnetic", "kind_of_order_is_decided_in_this_method": false}, "notes_on_the_results": {"notes": ["With 2% less and more volume (steps of 0.02 in ln V), and the shape and atoms relaxed, in the same magnetic order, the pressure changes by +3.20 and −2.91 GPa, which is a bulk modulus of 153 GPa. Each 1% of volume changes a by 0.35% and c by 0.31%.", "The moments are too weak for a slope, at 0.023 μB per atom. From the squeezed cell to the stretched one, the integral of the spin density's size is 0.021, 0.023 and 0.025 μB per atom.", "The remaining notes are on the crystal's structure and ground state.", "The magnetic order is undecided, since the lowest states are too close to rank with confidence. DFT often gives a metal weak moments that the real one lacks, so this one's may not be real."]}, "run_times": {"this_property": ["r²SCAN relaxation in a fixed cell, 5 runs (10 atoms, 512 k-points, spin-polarised): from 28 s (2 steps) to 61 s (5 steps) on 16 vCPUs (AMD EPYC), summing to 3.3 min."]}}